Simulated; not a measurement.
{"formula": "Ca2Pd2P", "space_group": "Immm", "property": "electric field gradients and quadrupole couplings", "method": {"name": "r²SCAN", "program": "dft", "known_error": "In our tests on 74 crystals, 83 quadrupole couplings of various elements lay typically 10% from the measured ones, and within 25% four times in five, though small ones can be far off."}, "notes": ["The gradients are for atoms at rest. Vzz is the tensor's principal value of largest size. A coupling is the size of eQVzz/h, for the isotope's tabulated quadrupole moment Q (Stone, IAEA, INDC(NDS)-0833, 2021)."], "caution": "Some of these results are doubtful; see the notes after them.", "structure": {"cell": {"a": 4.268, "b": 5.467, "c": 8.576}, "sites": [["Ca", "4i", 0, 0, 0.3063], ["Pd", "4g", 0, 0.2483, 0], ["P", "2b", 0, 0.5, 0.5]], "relaxed_in": "r²SCAN", "starting_structure": "a calculated one from the Alexandria database"}, "values": {"sites": {"Ca": {"Vzz_1e21_V_per_m2": 2.45, "asymmetry": 0.38, "Vzz_axis": "along b", "isotope": "43Ca", "quadrupole_coupling_size_MHz": 2.41, "highest_NQR_line_MHz": 0.51}, "Pd": {"Vzz_1e21_V_per_m2": null}, "P": {"Vzz_1e21_V_per_m2": -2.89, "asymmetry": 0.7}}}, "ground_state": {"method": "r²SCAN", "program": "dft", "energy_above_hull_meV_per_atom": 101, "magnetic_order": "none"}, "notes_on_the_results": {"notes": ["In 10²¹ V/m², Vzz comes out as +19.5 (asymmetry 0.49) at Pd. That isn't given as a value, since it's what is left of large parts that cancel, on which our codes have disagreed.", "At P, a coarser mesh of k-points may change the gradient by up to a quarter, or by 0.04 × 10²¹ V/m² where it is small."]}, "run_times": {"this_property": ["r²SCAN single point with electric field gradients (5 atoms, 4,000 k-points): 11 s on 16 vCPUs (AMD EPYC).", "r²SCAN single point with electric field gradients (5 atoms, 1,944 k-points): 28 s on 4 vCPUs (Intel Xeon).", "Together these used 4.8 vCPU-minutes."]}}